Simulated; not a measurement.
{"formula": "Ni2RuInC", "space_group": "P4/mmm", "property": "relaxed structure and formation energy", "method": {"name": "r²SCAN", "program": "dft", "known_error": "On alloys and other crystals with few anions or none in our tests, it missed measured formation enthalpies by 0.05 eV per atom and volumes by 1.5% on average. Its competing phases and elements may have used any of our builds. Put on one zero, their energies agreed within 0.13 meV per atom in nine of ten, but about one magnetic run in fifty ended in another state."}, "notes": ["A learned potential took the relaxation's first steps, and DFT finished it. No distortion of lower symmetry was looked for, except any that an order of spins or orbitals brings, so the crystal may be unstable against one.", "The hull is built from a list of measured and predicted phases of these elements, in the same method. Most of those were relaxed by a learned potential and then loosely by DFT, which in a few left the potential's cell as it was.", "In our tests the cohesive energies of 22 transition metals missed by 0.4 eV per atom on average, and a compound carries its elements' errors in proportion.", "The states at the Fermi level are averaged over about 0.1 eV.", "Our list of phases has no other structure of this formula, so none was compared."], "values": {"formation_energy_eV_per_atom": -0.031, "energy_above_hull_meV_per_atom": 63, "cohesive_energy_eV_per_atom": 5.15, "band_gap_eV": 0.0, "states_at_fermi_level_per_eV_per_atom": 0.47, "unenhanced_sommerfeld_coefficient_mJ_per_K2_per_mol_of_atoms": 1.1, "density_g_per_cm3": 9.47, "volume_Å3_per_atom": 12.11, "magnetic_order": "none", "dimensions_of_bonding": 3, "is_polar": false, "nearest_neighbours_Å": {"Ni–C": 1.95, "Ru–C": 1.99, "Ru–In": 2.76}, "neighbours": {"Ni": "2 C at 1.95 Å (180° apart), 4 Ni at 2.76 Å, 4 Ru at 2.79 Å and 4 In at 2.79 Å", "Ru": "2 C at 1.99 Å (180° apart), 4 In at 2.76 Å and 8 Ni at 2.79 Å", "In": "4 Ru at 2.76 Å and 8 Ni at 2.79 Å [cuboctahedron]", "C": "4 Ni at 1.95 Å and 2 Ru at 1.99 Å [CNi₄Ru₂ octahedron]"}, "shortest_distances_of_other_pairs_Å": {"Ru–Ru": 3.9, "In–In": 3.9}, "lowest_mixture_of_other_formulas": [{"formula": "Ni6In2C", "space_group": "Fm-3m", "share_of_atoms": 0.45, "formation_energy_eV_per_atom": -0.109, "structure_is_by_analogy": true}, {"formula": "NiIn", "space_group": "P6/mmm", "share_of_atoms": 0.2, "formation_energy_eV_per_atom": -0.222, "structure_is_from": "the Materials Project"}, {"formula": "Ru", "share_of_atoms": 0.2}, {"formula": "C", "share_of_atoms": 0.15}], "energy_above_that_mixture_meV_per_atom": 63}, "structure": {"cell": {"a": 3.898, "c": 3.983}, "sites": [["Ni", "2e", 0, 0.5, 0.5], ["Ru", "1a", 0, 0, 0], ["In", "1c", 0.5, 0.5, 0], ["C", "1b", 0, 0, 0.5]], "relaxed_in": "r²SCAN", "before_relaxation": {"source": "a calculated one from the Alexandria database", "space_group": "P4/mmm", "cell": {"a": 3.929, "c": 4.021}, "sites": [["Ni", "2e", 0, 0.5, 0.5], ["Ru", "1a", 0, 0, 0], ["In", "1c", 0.5, 0.5, 0], ["C", "1b", 0, 0, 0.5]]}}, "notes_on_the_results": {"notes": ["The formation energy is relative to ferromagnetic fcc Ni, hcp Ru, tetragonal In and graphite.", "No lower state came from starting with parallel or opposed spins."]}, "run_times": {"relaxation_and_ground_state": ["The learned potential PET-OMat, first guess at the structure, which DFT may not use (5 atoms): 14 s on 4 vCPUs (Intel Xeon).", "r²SCAN single point, 12 runs: from 5 s (5 atoms, 128 k-points, spin-polarised) to 17 s (10 atoms, 250 k-points, spin-polarised, light settings) on 4 vCPUs (AMD EPYC), summing to 1.9 min.", "r²SCAN relaxation (5 atoms, 588 k-points, 5 steps): 7 s on 4 vCPUs (AMD EPYC).", "r²SCAN single point with band energies (5 atoms, 686 k-points, bands at 307 k-points): 12 s on 4 vCPUs (AMD EPYC).", "Together these used 9.7 vCPU-minutes."]}}